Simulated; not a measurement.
{"formula": "HgTe", "space_group": "F-43m", "property": "the elastic constants, and the bulk, shear and Young's moduli", "method": {"name": "small strains, starting from the crystal as relaxed in rev-vdW-DF2", "program": "VASP 6.6.1", "run_in": "rev-vdW-DF2", "as_run": ["VASP strained the relaxed crystal, in rev-vdW-DF2."], "in_general": "The cell is strained slightly along each independent direction, its atoms are relaxed, and the elastic constants are read from the stresses, in the ground state's own method and magnetic order. The moduli are Hill's means for a dense polycrystal at 0 K. They say how a perfect crystal gives at first, and nothing of when it yields or breaks. Our DFT code, VASP or ABINIT gives the forces and stresses, and our own scripts fit the constants to them. Outside our DFT code they also relax the atoms, and they correct VASP's stress for its cutoff."}, "notes": ["VASP strained the relaxed crystal, in rev-vdW-DF2."], "values": {"bulk_modulus_in_GPa": 37, "shear_modulus_in_GPa": 12, "Young's_modulus_in_GPa": 32}, "structure": {"cell": {"a": 6.592}, "sites": [["Hg", "4a", 0, 0, 0], ["Te", "4c", 0.25, 0.25, 0.25]], "relaxed_in": "rev-vdW-DF2", "starting_structure": "a measured one from the Crystallography Open Database"}, "notes_on_the_results": {"notes": ["Elastic constants in GPa (atoms relaxed under strains of about 2%): C₁₁ = 46.0, C₁₂ = 33.1, C₄₄ = 18.0.", "A polycrystal, by Hill's mean: bulk modulus 37.4 GPa, shear modulus 12.0 GPa, Young's modulus 32.4 GPa, Poisson's ratio 0.36."]}, "run_times": {"this_calculation": ["The learned potential PET-OMat, finite-difference Hessian to precondition DFT's relaxation, 2 runs (2 atoms): 11 s each on 4 vCPUs (AMD EPYC).", "VASP, rev-vdW-DF2 relaxation in a fixed cell for the elastic constants, 2 runs (2 atoms, 18×18×18 k-mesh, 3 steps): 6.4 min each on 16 vCPUs (AMD EPYC).", "Together these used 3.4 vCPU-hours."]}}